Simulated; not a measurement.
{"formula": "C4H6F4Li2N2O11S4", "space_group": "P-1", "property": "core-level shift in X-ray photoemission", "of": {"line": "Li 1s", "reference": "lithium, in space group 229"}, "method": {"name": "r²SCAN without spin–orbit coupling, with a core electron taken out of one atom in a supercell of 132 atoms, and the valence electrons relaxed (ΔSCF). Our own script subtracts the reference crystal's result", "program": "VASP 6.6.1, with our DFT code and pydefect 0.10.1 for a charged supercell's images", "known_error": "In our tests on 16 lines of oxides with a gap, 11 shifts were 0.4 to 1.5 eV above the measured ones, by 1.1 on average, and the others, which were Ti's and those of the narrow-gap Bi₂O₂Se, were up to 0.8 below them."}, "notes": ["The hole leaves the supercell charged. The screening part includes a correction of +0.79 eV for its periodic images, with the electrons' permittivity of 2.1 to 2.4 that our DFT code gives in r²SCAN.", "Counted from the valence band's top, as the known error's measurements of such crystals are too, a shift tells as much of that top as of the atom's charge. Counted from the Fermi level, as most spectra are, the line would lie higher by up to that top's real distance from the conduction band. The top is r²SCAN's, whose error differs between kinds of state, so a small shift between two crystals with unlike tops may be the functional's.", "The sites of Li are numbered as the structure lists them, and a value without a site is the mean over its atoms.", "A positive shift is a higher binding energy than the reference's. The initial-state part is from the level's depth in the ground state, and the screening part is positive where the hole is screened less well than in the reference. Satellites, vibrations and surfaces are left out.", "The level's depth is from the crystal's own cell, and the screening part from two runs of the supercell with the same settings, with the hole and without. There the hole's atom is a species of its own, and the others may have softer PAW files.", "The reference was calculated at its measured structure.", "The remaining notes are on the crystal's structure and ground state.", "The gap in r²SCAN+rVV10 is typically 20 to 30% too narrow, by our tests."], "caution": "The crystal's structure or ground state is in some doubt; see the notes after the results.", "values": {"binding_energy_from_the_valence_band_top_eV": 53.23, "binding_energy_shift_eV": -1.47, "initial_state_part_eV": -4.76, "screening_part_eV": 3.28, "binding_energy_from_the_valence_band_top_by_site_eV": {"Li1": 53.38, "Li2": 53.07}, "binding_energy_shift_by_site_eV": {"Li1": -1.32, "Li2": -1.63}, "initial_state_part_by_site_eV": {"Li1": -4.63, "Li2": -4.89}, "screening_part_by_site_eV": {"Li1": 3.3, "Li2": 3.26}, "counted_from": "the valence band's top", "reference_counted_from": "the Fermi level"}, "structure": {"cell": {"a": 7.267, "b": 9.204, "c": 12.681, "alpha": 77.43, "beta": 77.21, "gamma": 73.43}, "sites": [["Li", "2i", 0.0227, 0.5022, 0.3267], ["Li", "2i", 0.3714, 0.4198, 0.8151], ["C", "2i", 0.0577, 0.8658, 0.6526], ["C", "2i", 0.1735, 0.7224, 0.7085], ["C", "2i", 0.3379, 0.729, 0.7642], ["C", "2i", 0.4852, 0.1226, 0.1934], ["N", "2i", 0.14, 0.7555, 0.0115], ["N", "2i", 0.5022, 0.3201, 0.484], ["H", "2i", 0.0175, 0.0599, 0.2865], ["H", "2i", 0.0461, 0.1583, 0.3868], ["H", "2i", 0.154, 0.9279, 0.5934], ["H", "2i", 0.3463, 0.1868, 0.2328], ["H", "2i", 0.488, 0.8284, 0.893], ["H", "2i", 0.4917, 0.0012, 0.2049], ["S", "2i", 0.0739, 0.2484, 0.9906], ["S", "2i", 0.2254, 0.7234, 0.1192], ["S", "2i", 0.291, 0.2979, 0.5021], ["S", "2i", 0.3822, 0.7103, 0.4184], ["O", "2i", 0.0964, 0.2311, 0.1016], ["O", "2i", 0.1641, 0.6092, 0.2051], ["O", "2i", 0.1505, 0.5943, 0.7162], ["O", "2i", 0.1637, 0.3404, 0.5997], ["O", "2i", 0.1457, 0.365, 0.911], ["O", "2i", 0.2076, 0.6607, 0.4588], ["O", "2i", 0.2213, 0.3484, 0.3999], ["O", "2i", 0.3608, 0.8679, 0.754], ["O", "2i", 0.4292, 0.7163, 0.0908], ["O", "2i", 0.4332, 0.6126, 0.8117], ["O", "2i", 0.5031, 0.3257, 0.6841], ["F", "2i", 0.1328, 0.8783, 0.1678], ["F", "2i", 0.201, 0.0932, 0.9505], ["F", "2i", 0.3251, 0.1175, 0.5207], ["F", "2i", 0.3135, 0.8926, 0.3957]], "relaxed_in": "r²SCAN+rVV10", "starting_structure": "a measured one from the Crystallography Open Database"}, "ground_state": {"method": "r²SCAN+rVV10", "program": "our DFT code", "energy_above_hull_meV_per_atom": 274, "magnetic_order": "none"}, "notes_on_the_results": {"notes": ["The remaining notes are on the crystal's structure and ground state.", "The crystal's relaxation moved far from the starting structure.", "Its volume ends 7% smaller than in the measured structure from which it began. The calculation leaves out thermal and zero-point expansion."]}, "run_times": {"this_property": ["Our DFT code, r²SCAN DFPT permittivity and Born charges with their ground state (66 atoms, 18 k-points, further k-points of its own for the field's response): 1.7 min on 16 vCPUs (Intel Xeon).", "pydefect, image-charge correction: 1 s on 4 vCPUs (AMD EPYC).", "Its runs, timed or not, include those on its reference."]}}